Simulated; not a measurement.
{"guest": "Cu", "face": "Ti₅Si₃(0001)", "about": "Cu in place of Ti, from the face inwards. That bears on whether it gathers at the face of a growing film of Ti5Si3, or is buried in it. The face was cut from the crystal with a = 7.44, c = 5.10 Å, with Si and Ti outermost. In r²SCAN+rVV10 a thinner clean slab has a lower magnetic state, which isn't used.", "method": "Plane-wave PAW DFT in VASP 6.6.1, with its usual datasets at 450 eV. rev-vdW-DF2 made the structures, from the proposals of the learned potential PET-MAD. RPBE, BEEF-vdW and r²SCAN+rVV10 are single points on those, with all lengths scaled to each one's own lattice. The face is an ideal one, in a small cell with no other defect, and energies are electronic unless they say otherwise. The slab is Ti28Si18, 12.8 Å thick with its lowest 16 atoms held, in a cell of 0.48 nm² by 26.3 Å. Its k-mesh is 3×3 for structures and 5×5 for energies, which are extrapolated from a Gaussian smearing of 0.2 eV, and have a dipole correction. The slab's runs have no spin, and each state was tested for a magnet from one start in rev-vdW-DF2. Against rev-vdW-DF2's, lengths are +1.1% in RPBE, +0.2% in BEEF-vdW, +0.0% in r²SCAN+rVV10. The guest is counted from solid Cu, and the atom that it replaces from solid Ti, which needn't be in equilibrium with this compound.", "search": "One Ti atom was replaced in each of 4 of its planes, which belong to 2 unlike sublattices. Energies are compared within each. At each site, PET-MAD relaxed 32 starts up to 1.5 Å off the site, and DFT the lowest one or two that stayed within 2.4 Å of it and left the other atoms on theirs. Any structure in which whole planes of the film had slid was set aside, even if lower, since these values are for the unfaulted film. The guest may be lower between the atoms, on top of the face, or where a neighbour has filled the site, none of which is sought here, and nor is any barrier.", "known_errors": ["Our check against measurements, mostly quoted ones, had only lone atoms in pure metals, with no halogen and only two on a lattice site. It added the interstitials' zero-point energies. For the deepest H's energy against the enthalpy of solution in the bulk, in 14 cases (H), rev-vdW-DF2 was off by a mean 0.11 eV (24% of their mean size), and by 21% in the changes between them, which met our mark. The first figure is 42% in RPBE, 52% in BEEF-vdW and 23% in r²SCAN+rVV10. For the face's state against the deepest, beside the enthalpy of segregation, in 15 cases (C, S, Si and H), rev-vdW-DF2 was off by a mean 0.29 eV (23% of their mean size), and by 56% in the changes between them, which missed our mark. The first figure is 25% in RPBE, 25% in BEEF-vdW and 30% in r²SCAN+rVV10. Those on a lattice site were off by 0.70 eV (50%) and 0.75 eV (79%), against measurements that we had marked beforehand as weak.", "In random samples, the differences between a case's states and tops moved by a mean 0.01 eV (1% of their mean size) and at most 0.10 eV, in 174 cases, with two more k-points each way in rev-vdW-DF2. Lone atoms' formation energies then moved by a mean 0.01 eV (1% of their mean size) and at most 0.14 eV, in 171 cases. The Bader charges' grid wasn't tested.", "Our DFT code, a second code with its own datasets, differed on the energies between states and tops by a mean 0.02 eV (1% of their mean size) and at most 0.14 eV, in 122 cases, and in r²SCAN+rVV10 by a mean 0.02 eV (1% of their mean size) and at most 0.15 eV, in 122 cases. It didn't repeat the formation energies.", "On lattice sites, a larger slab moved those differences in rev-vdW-DF2 by a mean 0.11 eV (13% of their mean size) and at most 0.53 eV, in 18 cases, and the formation energies by a mean 0.09 eV (5% of their mean size) and at most 0.59 eV, in 20 cases.", "Between the atoms, a larger slab moved those differences in rev-vdW-DF2 by a mean 0.08 eV (4% of their mean size) and at most 0.37 eV, in 9 cases, and the formation energies by a mean 0.05 eV (4% of their mean size) and at most 0.20 eV, in 9 cases.", "With three times the starts, on the same potential, 1 of 119 states and 1 of 15 tops were new or over 0.05 eV lower."], "sites": [{"site_under_the_outermost_atoms_Å": 0.2, "sublattice": "A", "the_guest_lies": "in the site", "formation_energy_eV": {"rev-vdW-DF2": 0.61, "RPBE": 0.61, "BEEF-vdW": 0.59, "r²SCAN+rVV10": 0.76, "range": "0.17 eV, 26% of their mean size", "signs": "agree"}, "energy_over_that_at_5.1_Å_eV": {"rev-vdW-DF2": -1.28, "RPBE": -1.22, "BEEF-vdW": -1.28, "r²SCAN+rVV10": -1.37, "range": "0.15 eV, 12% of their mean size", "signs": "agree"}, "in_rev-vdW-DF2": {"move_off_the_site_Å": 0.3, "height_over_the_clean_face's_outermost_atoms_Å": -0.44, "nearest_neighbours_Å": {"Si": [2.48, 2.52, 2.52, 2.94], "Ti": [2.83, 2.83, 3.02, 3.02]}, "bader_charge_e": -0.35, "largest_move_of_a_film_atom_Å": 0.08, "it_and_its_neighbours_Å": "Cu 0.00 0.00 -0.44; Si 1.24 0.00 -2.59; Si -0.23 -2.48 -0.05; Si -0.23 2.48 -0.05; Ti -0.82 1.60 -2.63; Ti -0.82 -1.60 -2.63; Si 2.91 0.00 -0.02; Ti 2.02 2.14 -1.12; Ti 2.02 -2.14 -1.12"}}, {"site_under_the_outermost_atoms_Å": 1.1, "sublattice": "B", "the_guest_lies": "in the site", "formation_energy_eV": {"rev-vdW-DF2": 1.78, "RPBE": 1.75, "BEEF-vdW": 1.78, "r²SCAN+rVV10": 2.0, "range": "0.25 eV, 14% of their mean size", "signs": "agree"}, "energy_over_that_at_3.8_Å_eV": {"rev-vdW-DF2": 0.34, "RPBE": 0.34, "BEEF-vdW": 0.33, "r²SCAN+rVV10": 0.44, "range": "0.11 eV, 30% of their mean size", "signs": "agree"}, "in_rev-vdW-DF2": {"move_off_the_site_Å": 0.07, "height_over_the_clean_face's_outermost_atoms_Å": -1.06, "nearest_neighbours_Å": {"Si": [2.47, 2.47, 2.47, 2.77, 2.77, 2.77], "Ti": [2.74]}, "bader_charge_e": -0.2, "largest_move_of_a_film_atom_Å": 0.1, "it_and_its_neighbours_Å": "Cu 0.00 0.00 -1.06; Si 0.79 2.13 -0.08; Si 1.44 -1.75 -0.08; Si -2.24 -0.38 -0.08; Ti 0.00 0.00 -3.80; Si -1.50 -1.76 -2.58; Si 2.27 -0.42 -2.58; Si -0.77 2.17 -2.58"}}, {"site_under_the_outermost_atoms_Å": 3.8, "sublattice": "B", "the_guest_lies": "in the site", "formation_energy_eV": {"rev-vdW-DF2": 1.43, "RPBE": 1.42, "BEEF-vdW": 1.45, "r²SCAN+rVV10": 1.57, "range": "0.15 eV, 10% of their mean size", "signs": "agree"}, "in_rev-vdW-DF2": {"move_off_the_site_Å": 0.06, "height_over_the_clean_face's_outermost_atoms_Å": -3.79, "nearest_neighbours_Å": {"Si": [2.54, 2.55, 2.55, 2.63, 2.63, 2.63], "Ti": [2.6, 2.64]}, "bader_charge_e": -0.27, "largest_move_of_a_film_atom_Å": 0.06, "it_and_its_neighbours_Å": "Cu 0.00 0.00 -3.79; Si -1.47 -1.73 -2.64; Si -0.76 2.14 -2.64; Si 2.23 -0.41 -2.64; Ti 0.00 0.00 -6.40; Si -2.25 -0.39 -5.11; Si 1.46 -1.75 -5.11; Si 0.79 2.14 -5.11; Ti 0.00 0.00 -1.15"}}, {"site_under_the_outermost_atoms_Å": 5.1, "sublattice": "A", "the_guest_lies": "in the site", "formation_energy_eV": {"rev-vdW-DF2": 1.89, "RPBE": 1.82, "BEEF-vdW": 1.87, "r²SCAN+rVV10": 2.13, "range": "0.31 eV, 16% of their mean size", "signs": "agree"}, "in_rev-vdW-DF2": {"move_off_the_site_Å": 0.01, "height_over_the_clean_face's_outermost_atoms_Å": -5.12, "nearest_neighbours_Å": {"Si": [2.56, 2.56, 2.68, 2.8, 2.85], "Ti": [3.11, 3.11]}, "bader_charge_e": -0.23, "largest_move_of_a_film_atom_Å": 0.09, "it_and_its_neighbours_Å": "Cu 0.00 0.00 -5.12; Si -0.37 -2.53 -5.12; Si -0.37 2.53 -5.12; Si 2.68 0.00 -5.15; Si 1.09 0.00 -7.70; Si 1.14 0.00 -2.51; Ti 1.88 -2.13 -3.85; Ti 1.88 2.13 -3.85"}}], "run_times": ["rev-vdW-DF2 single points on a crystal at several volumes in VASP, 3 runs (1 to 16 atoms): 406 to 1,258 s each on 16 vCPUs (AMD EPYC, Intel Xeon).", "RPBE single points on a crystal at several volumes in VASP, 3 runs (1 to 16 atoms): 24 to 595 s each on 16 vCPUs (AMD EPYC).", "BEEF-vdW single points on a crystal at several volumes in VASP, 3 runs (1 to 16 atoms): 333 to 1,285 s each on 16 vCPUs (AMD EPYC, Intel Xeon).", "r²SCAN+rVV10 single points on a crystal at several volumes in VASP, 3 runs (1 to 16 atoms): 81 to 1,272 s each on 16 vCPUs (AMD EPYC, Intel Xeon).", "a search with the learned potential PET-MAD, 5 runs (46 atoms): 36 to 59 s each on 16 vCPUs (AMD EPYC).", "rev-vdW-DF2 relaxation of a slab in VASP, with the learned potential PET-MAD choosing the steps, 6 runs (46 atoms): 838 to 2,401 s each on 16 vCPUs (AMD EPYC, Intel Xeon).", "rev-vdW-DF2 single point on a slab in VASP, with Bader's charges by critic2, 10 runs (46 atoms): 1,136 to 5,688 s each on 16 vCPUs (AMD EPYC, Intel Xeon).", "RPBE, BEEF-vdW and r²SCAN+rVV10 single points on a slab in VASP, 5 runs (46 atoms): 3,816 to 14,898 s each on 16 vCPUs (AMD EPYC, Intel Xeon).", "rev-vdW-DF2 test for spin in VASP, 5 runs (46 atoms): 5,366 to 10,078 s each on 16 vCPUs (AMD EPYC, Intel Xeon)."]}